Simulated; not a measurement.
{"formula": "SrAl2Se4", "space_group": "Cccm", "property": "effective masses", "method": {"name": "r²SCAN+rVV10 without spin–orbit coupling or phonons, as the bare bands' conductivity masses, averaged over each edge's carriers at 300 K", "program": "The DFT code and BoltzTraP2 26.3.1", "known_error": "In our tests against HSE06 with spin–orbit coupling, r²SCAN's mean masses were 8% off for the electrons of 12 semiconductors and 13% off for the holes of nine, which were mostly too light."}, "notes": ["A carrier's mass is the harmonic mean over directions.", "The distance to the next band is the least at one k-point, among the states within 0.1 eV of the edge.", "Spin–orbit coupling splits a degenerate valence top, and can make the holes' density-of-states mass lighter.", "Coordinates of k are in the reciprocal axes of the conventional cell.", "The remaining notes are on the crystal's structure and ground state.", "The gap in r²SCAN+rVV10 is typically 20 to 30% too narrow, by our tests."], "caution": "Some of these results are doubtful; see the notes after them.", "values": {"electron_mass_mₑ": 0.58, "electron_masses_by_direction_mₑ": {"along a": 0.42, "along c": 0.49, "along b": 1.2}, "electron_density_of_states_mass_mₑ": 0.66, "effective_density_of_conduction_states_at_300_K_per_cm3": 1.4e+19, "conduction_bottom_at": "zone-boundary point k = (0, 1, 0)", "distance_to_the_next_conduction_band_eV": 0.03, "hole_mass_mₑ": 0.85, "hole_masses_by_direction_mₑ": {"along b": 0.51, "along c": 1.2, "along a": 1.3}, "hole_density_of_states_mass_mₑ": 2.1, "effective_density_of_valence_states_at_300_K_per_cm3": 7.7e+19, "valence_top_at": "zone-boundary point k = (0, 0, 0.5)", "distance_to_the_next_valence_band_eV": 0.0}, "structure": {"cell": {"a": 6.202, "b": 10.926, "c": 10.961}, "sites": [["Sr", "4a", 0, 0, 0.25], ["Al", "8l", 0.001, 0.2591, 0], ["Se", "8k", 0.25, 0.25, 0.1671], ["Se", "8l", 0.2365, 0.9167, 0]], "relaxed_in": "r²SCAN+rVV10", "starting_structure": "a calculated one from the Materials Project"}, "ground_state": {"method": "r²SCAN+rVV10", "program": "dft", "energy_above_hull_meV_per_atom": 0, "magnetic_order": "none"}, "notes_on_the_results": {"notes": ["Two bands meet at the valence top.", "HSE06 puts the conduction bottom at Γ, so the electrons' masses may differ from these."]}, "run_times": {"this_property": ["r²SCAN+rVV10 single point with band energies, 6 runs (14 atoms, 32 k-points): from 14 s (bands at 40 k-points) to 54 s (bands at 320 k-points) on 16 vCPUs (AMD EPYC), summing to 3.6 min.", "r²SCAN+rVV10 single point with band energies (14 atoms, 32 k-points, bands at 1 k-point): 12 s on 4 vCPUs (AMD EPYC).", "BoltzTraP2, band interpolation and Boltzmann transport (14 atoms, 6 bands, 755 irreducible k-points): 17 s on 4 vCPUs (Intel Xeon).", "Together these used 60 vCPU-minutes."]}}